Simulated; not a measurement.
{"formula": "MgFeRh", "space_group": "P4/nmm", "property": "optical response and colour of a metal", "method": {"name": "r²SCAN", "program": "dft", "known_error": "In our tests on 21 metals, its reflectance near 633 nm missed the measured one by 4 percentage points in the median, but by 19 to 28 in copper, TiN and AuAl₂, and in an earlier test by 38 in VN."}, "notes": ["The spectrum is that of independent particles, without local fields or spin–orbit coupling. The free electrons' damping isn't calculated, but taken as 0.1 eV. The transitions between bands are smeared by 0.1 eV, and their lifetimes, which would smooth peaks and dips, are left out.", "A reflectance is a flat surface's at normal incidence, and the colour is that of its mirror reflection in daylight. They and ε are means over polarisations. The film is free-standing and has that mean ε, and the sunlight is AM1.5G. The sphere is far smaller than the wavelength, and a value for a range is a mean over photon energy.", "These are the figures of the magnetic order that is given, and can change much with that order. The plasma energy and colour can be far off if the moments are false.", "The lowest plasmon is taken as the first energy at which ε₁ rises through zero with an ε₂ under 2, or under 5 if that zero is sharp. The strongest peak of energy loss can lie far higher. Over 8 eV ε₁ often grazes zero, so the plasmon can be many eV wide, and another zero could have counted. Its energy hasn't been tested against measurement.", "The remaining notes are on the crystal's structure and ground state.", "r²SCAN puts the magnetic metals Cr, Fe and Co too low in energy beside many of their compounds, so one that has been made can seem unstable, most of all where that element is among its competing phases.", "r²SCAN can give a metal moments that are too large, or that the real one lacks, and can choose the wrong order."], "values": {"unscreened_plasma_energy_of_free_electrons_eV": 4.79, "least_unscreened_plasma_energy_over_polarisations_eV": 4.7, "polarisation_of_plasmon_and_onset": "none, as they are those of the mean ε", "lowest_plasmon_eV": 9.11, "interband_onset_eV": null, "reflectance_percent": {"450 nm": 56, "550 nm": 54, "633 nm": 57, "650 nm": 57}, "permittivity_at_633_nm": {"ε1": 0.13, "ε2": 26}, "interband_ε2": {"0.5 eV": 24, "0.75 eV": 22, "1 eV": 20, "1.25 eV": 23, "1.5 eV": 33, "2 eV": 25, "3 eV": 16, "5 eV": 6.4}, "colour_CIELAB": {"L*": 79, "a*": 2, "b*": 0, "C*": 2}, "sunlight_absorbed_by_an_opaque_piece_percent": 42, "daylight_through_a_10_nm_film_percent": 20, "width_of_hyperbolic_range_eV": 0.0, "absorption_of_a_small_sphere_in_water_um2_per_um3": {"400 to 700 nm": 13, "700 to 1350 nm": 4.9}, "mean_interband_ε2_from_800_to_2500_nm": 24}, "structure": {"origin_choice": 2, "cell": {"a": 3.008, "c": 9.961}, "sites": [["Mg", "2c", 0.25, 0.25, 0.121], ["Fe", "2c", 0.25, 0.25, 0.426], ["Rh", "2c", 0.25, 0.25, 0.7151]], "relaxed_in": "r²SCAN", "starting_structure": "a calculated one from the Open Quantum Materials Database"}, "ground_state": {"method": "r²SCAN", "program": "dft", "energy_above_hull_meV_per_atom": 39, "magnetic_order": "ferromagnetic"}, "notes_on_the_results": {"notes": ["The free electrons' plasma energy is 4.79 eV (4.8 across c and 4.7 along c). The mean ε₁ first rises through zero at 1.00 eV, but with an ε₂ of 22 that is too damped to count as a plasmon. The lowest zero that is sharp, or has little loss, is the plasmon at 9.11 eV.", "Up to 8 eV, the mean ε₂ of the transitions between bands has a local peak of 34 at 1.5 eV. It is already over 1 at 0.3 eV, the lowest energy that is looked at, so no onset is given. A clear window, in which it stays under 1 just above the plasmon, is looked for only where the plasmon lies under 5 eV.", "At 633 nm, by axis, ε is 0.55 + 23i across c and −0.69 + 31i along c. Depending on the polarisation, it reflects 56% across c and 61% along c, a contrast of 5 points.", "The absorption of a small sphere of it in water has no strong, clear peak between 0.5 and 5 eV, but rises to 78 μm² per μm³ by 5 eV. The sphere's plasmon needs ε₁ near −3.5 and a small ε₂.", "From 2.21 eV to 2.51 eV, ε₁ is negative for one polarisation and positive for another, and that is the widest of several such stretches. But to count as hyperbolic it has to be larger in size than ε₂ in both, and no such range is 0.05 eV wide. Within that stretch it comes nearest at 2.36 eV, where ε is 1.9 + 20i across c and −5.2 + 24i along c."]}, "run_times": {"this_property": ["r²SCAN single point with independent-particle optics (6 atoms, 1,024 k-points, 97 bands, k·p interpolation between the k-points, spin-polarised): 2.6 min on 4 vCPUs (AMD EPYC)."]}}